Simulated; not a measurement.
{"formula": "Ba2Co2P2N", "space_group": "C2/m", "property": "Bader charges", "method": {"name": "r²SCAN, with Bader's analysis of the density", "program": "our DFT code", "known_error": "In our tests on over 100 crystals, our DFT code's and VASP's mean charges of an element differed by 0.01 e in the median, and by about 0.3 e at most, in perchlorates, where our DFT code's match a calculation with all the electrons."}, "notes": ["A Bader charge is not an oxidation state: in a salt it's usually smaller, and in an alloy it also counts how the atoms share the space.", "Our own script averages the atoms' charges, and gives any maximum of the density on a bond between two like atoms of a non-metal or metalloid to those atoms.", "Electrons between the atoms, as in an electride, count as an atom's unless the density has a maximum there.", "The remaining notes are on the crystal's structure and ground state.", "r²SCAN can give a metal moments that are too large, or that the real one lacks, and can choose the wrong order.", "r²SCAN puts the magnetic metals Cr, Fe and Co too low in energy beside many of their compounds, so this crystal's energy above the hull may be too high."], "structure": {"cell": {"a": 11.171, "b": 3.903, "c": 7.383, "beta": 122.45}, "sites": [["Ba", "4i", 0.4429, 0, 0.6838], ["Co", "4i", 0.1769, 0, 0.055], ["P", "4i", 0.2048, 0, 0.7778], ["N", "2a", 0, 0, 0]], "relaxed_in": "r²SCAN", "starting_structure": "a calculated one from the Alexandria database"}, "values": {"mean_charges_e": {"Ba": 1.29, "Co": 0.41, "P": -1.04, "N": -1.32}, "mean_basin_volumes_Å3": {"Ba": 24.9, "Co": 12.3, "P": 24.0, "N": 13.4}}, "ground_state": {"method": "r²SCAN", "program": "our DFT code", "energy_above_hull_meV_per_atom": 109, "magnetic_order": "antiferromagnetic"}, "run_times": {"this_property": ["Our DFT code, r²SCAN single point with Bader charges (14 atoms, 400 k-points, spin-polarised): 50 s on 16 vCPUs (AMD EPYC)."]}}